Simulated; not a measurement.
{"formula": "RbNa7Co2O6", "space_group": "C2/m", "property": "surface energy and band edges", "of": {"face": "(0 1 0)", "termination": "RbNa7Co2O6, with RbNa7Co2O6 at 2.18 Å beneath it as cut"}, "method": {"name": "r²SCAN+U (U = 2.3 eV on Co) on a slab", "program": "dft"}, "notes": ["The cut breaks 10.5 Na–O (2.27 to 2.38 Å) and 3.5 Rb–O (3.12 Å) bonds per nm², besides 3.5 Rb–Co (3.47 Å) and 3.5 Rb–Na (3.47 Å) contacts, for the two new faces together.", "In the slab, the orbitals that have a U started from the crystal's own filling. The free atoms were slightly shaken. The outer ions' other fillings weren't searched, and one may lie lower.", "The slab is bare and stoichiometric. A learned potential (PET-OMat) chose its cut and starting positions, from which r²SCAN+U relaxed it.", "The remaining notes are on the crystal's structure and ground state.", "In our tests on oxides, the gap in r²SCAN with a U missed measured ones by 0.5 eV on average, and was about as often too wide as too narrow.", "r²SCAN+U can choose the wrong magnetic order, or give one to a crystal that really has none."], "caution": "Some of these results are doubtful; see the notes after them.", "structure": {"cell": {"a": 10.708, "b": 4.357, "c": 10.724, "beta": 91.92}, "sites": [["Rb", "2a", 0, 0, 0], ["Na", "2d", 0, 0.5, 0.5], ["Na", "4i", 0.1439, 0, 0.7189], ["Na", "4i", 0.2361, 0, 0.4063], ["Na", "4i", 0.2743, 0, 0.1055], ["Co", "4i", 0.4136, 0, 0.7605], ["O", "4i", 0.3156, 0, 0.8968], ["O", "4i", 0.3236, 0, 0.6045], ["O", "4i", 0.4163, 0, 0.2734]], "relaxed_in": "r²SCAN+U (U = 2.3 eV on Co)", "starting_structure": "a measured one from the Crystallography Open Database", "slab": {"atoms": 160, "thickness_A": 10.9, "surface_cell": {"a": 14.9, "b": 15.41, "gamma": 90.1}}}, "values": {"surface_energy_J_per_m2": null, "ionisation_energy_eV": null, "electron_affinity_eV": null}, "ground_state": {"method": "r²SCAN+U", "program": "dft", "energy_above_hull_meV_per_atom": 0, "magnetic_order": "antiferromagnetic"}, "notes_on_the_results": {"notes": ["Those differ slightly, which adds to the error of any difference between the runs, and can by itself fail a check.", "The slab, or the cell that it's set against, may not have kept the crystal's state of spins and orbitals. So its figures are unreliable, and none is given as a value."], "on_the_method": {"known_error": "None applies, since it gives no value."}}, "run_times": {"this_property": ["The learned potential PET-OMat, first guess at the structure, which DFT may not use (32 atoms): 13 s on 4 vCPUs (Intel Xeon).", "The learned potential PET-OMat, screening and relaxations of candidate slabs, 5 runs: from 12 s (at most 96 atoms) to 8.0 min (at most 200 atoms, 5 faces) on 16 vCPUs, summing to 19 min.", "r²SCAN+U single point, with its SCF unconverged (160 atoms, 4 k-points, spin-polarised, cell with vacuum): 52 min on 32 vCPUs (Intel Xeon).", "r²SCAN+U single point (160 atoms, 4 k-points, spin-polarised, cell with vacuum): 6.7 h on 32 vCPUs (AMD EPYC).", "r²SCAN+U single point, 10 runs (spin-polarised): from 19 s (32 atoms, 6 k-points, cell with vacuum) to 4.0 min (160 atoms, 4 k-points, cell with vacuum) on 16 vCPUs (AMD EPYC), summing to 12 min.", "r²SCAN+U single point, out of memory (160 atoms, 25 k-points, spin-polarised, cell with vacuum): 83 s on 32 vCPUs (Intel Xeon).", "r²SCAN+U relaxation in a fixed cell, 7 runs (spin-polarised): from 50 s (32 atoms, 24 k-points, 5 steps) to 11 min (160 atoms, 4 k-points, cell with vacuum, 6 steps) on 16 vCPUs, summing to 24 min.", "r²SCAN+U relaxation in a fixed cell (160 atoms, 4 k-points, spin-polarised, cell with vacuum, 30 steps): 30 min on 32 vCPUs (AMD EPYC).", "r²SCAN+U single point with band energies, 3 runs (spin-polarised): from 19 s (32 atoms, 24 k-points, bands at 1 k-point) to 9.7 min (160 atoms, 4 k-points, bands at 14 k-points, cell with vacuum) on 16 vCPUs (AMD EPYC), summing to 12 min.", "HSE06 single point (32 atoms, 24 k-points, spin-polarised): 57 s on 32 vCPUs (AMD EPYC).", "HSE06 single point (96 atoms, 2 k-points, spin-polarised, cell with vacuum): 2.1 h on 32 vCPUs (Intel Xeon).", "HSE06 single point (32 atoms, 6 k-points, spin-polarised, cell with vacuum): 23 min on 16 vCPUs (AMD EPYC).", "Together these used 352 vCPU-hours.", "These runs were for 4 cuts of its faces together."]}}